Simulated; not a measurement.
{"formula": "LaGaO3", "space_group": "R-3c", "property": "shifts of the vibrations at Γ with pressure", "method": {"name": "harmonic modes at Γ, from force constants by perturbation theory in r²SCAN, in cells with 2% less and more volume, with the shape and atoms relaxed", "program": "The DFT code, with our own scripts for the modes and their slopes", "known_error": "In our tests on 14 insulators without moments, half of 62 measured slopes, all under 10 cm⁻¹ per GPa, were met within 0.4, and nine in ten within 1.1."}, "notes": ["A Grüneisen parameter is −d ln ν/d ln V, and a slope is that times the frequency over the bulk modulus, both at zero pressure and 0 K.", "Under 50 cm⁻¹ neither a Grüneisen parameter nor a slope counts as a value, since a small error in the forces can change them much.", "In our tests, two codes' Grüneisen parameters differed by up to 0.15 for lines above 170 cm⁻¹, and mostly by up to 0.4 for those from 90 to 150, and none under 90 was compared. For a line near 90 cm⁻¹ that pressure softens fast, they were −5.9 and −4.4.", "Polar modes are taken at their transverse frequencies.", "The remaining notes are on the crystal's structure and ground state.", "The gap in r²SCAN is typically 20 to 30% too narrow, by our tests."], "values": {"highest_mode_slope_cm-1_per_GPa": 6.8, "highest_mode_gruneisen_parameter": 1.77, "least_gruneisen_parameter_of_modes_from_50_cm-1": -0.08, "modes": [{"frequency_cm-1": 37, "symmetry": "Eg", "allowed_in": "Raman", "gruneisen_parameter": null, "slope_cm-1_per_GPa": null, "kinetic_energy_and_motion": "O 84%, La 16%"}, {"frequency_cm-1": 167, "symmetry": "Eg", "allowed_in": "Raman", "gruneisen_parameter": 0.8, "slope_cm-1_per_GPa": 0.7, "kinetic_energy_and_motion": "La 84%, O 16%"}, {"frequency_cm-1": 279, "symmetry": "A1g", "allowed_in": "Raman", "gruneisen_parameter": -0.08, "slope_cm-1_per_GPa": -0.1, "kinetic_energy_and_motion": "O 100%"}, {"frequency_cm-1": 292, "symmetry": "Eu", "allowed_in": "infrared", "gruneisen_parameter": 1.35, "slope_cm-1_per_GPa": 2.1, "kinetic_energy_and_motion": "Ga 88%"}, {"frequency_cm-1": 312, "symmetry": "Eu", "allowed_in": "infrared", "gruneisen_parameter": 1.62, "slope_cm-1_per_GPa": 2.7, "kinetic_energy_and_motion": "O 74%, Ga 26%"}, {"frequency_cm-1": 409, "symmetry": "Eg", "allowed_in": "Raman", "gruneisen_parameter": 3.51, "slope_cm-1_per_GPa": 7.7, "kinetic_energy_and_motion": "O 100%; stretches Ga–O"}, {"frequency_cm-1": 442, "symmetry": "Eg", "allowed_in": "Raman", "gruneisen_parameter": 0.97, "slope_cm-1_per_GPa": 2.3, "kinetic_energy_and_motion": "O 100%"}, {"frequency_cm-1": 559, "symmetry": "A2u", "allowed_in": "infrared", "gruneisen_parameter": 2.45, "slope_cm-1_per_GPa": 7.3, "kinetic_energy_and_motion": "O 96%; stretches Ga–O"}, {"frequency_cm-1": 603, "symmetry": "Eu", "allowed_in": "infrared", "gruneisen_parameter": 2.05, "slope_cm-1_per_GPa": 6.6, "kinetic_energy_and_motion": "O 97%; stretches Ga–O"}, {"frequency_cm-1": 719, "symmetry": "A2g", "allowed_in": "neither Raman nor infrared", "gruneisen_parameter": 1.77, "slope_cm-1_per_GPa": 6.8, "kinetic_energy_and_motion": "O 100%; stretches Ga–O"}], "other_modes_as_cm-1_and_gruneisen_parameter": [[118, 3.6], [121, 5.3], [160, 2.2], [239, 1.66], [259, 1.5], [291, 1.52], [382, 0.96], [397, 0.42]], "bulk_modulus_GPa": 187, "percent_change_of_axes_for_1_percent_of_volume": {"a": 0.32, "c": 0.35}}, "measured": ["Measured on LaGaO3 (Pnma): bulk modulus 172 GPa (isothermal equation of state from diffraction to 2.2 GPa).", "Measured on LaGaO3 (Pnma): bulk modulus 165 GPa (second-order Birch-Murnaghan fit to published V-P data)."], "structure": {"cell": {"a": 5.531, "c": 13.351}, "sites": [["La", "6a", 0, 0, 0.25], ["Ga", "6b", 0, 0, 0], ["O", "18e", 0.4389, 0, 0.25]], "relaxed_in": "r²SCAN", "starting_structure": "a calculated one from the Materials Project"}, "ground_state": {"method": "r²SCAN", "program": "dft", "energy_above_hull_meV_per_atom": 0, "magnetic_order": "none"}, "notes_on_the_results": {"notes": ["A separate calculation of its harmonic spectrum, by frozen waves, found no imaginary mode at its own wavevectors."]}, "run_times": {"this_property": ["r²SCAN relaxation in a fixed cell, 5 runs (10 atoms, 7×7×7 k-mesh): from 3 s (1 step) to 8 s (3 steps) on 16 vCPUs, summing to 27 s.", "r²SCAN DFPT Γ-point phonons with their ground state, 3 runs (10 atoms, 80 k-points): 36 to 56 s each on 16 vCPUs (AMD EPYC), summing to 2.3 min.", "Together these used 44 vCPU-minutes."]}}